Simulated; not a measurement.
{"formula": "Ti2ZnN", "space_group": "P6_3/mmc", "property": "vacancy", "of": {"defect": "Ti vacancy", "charge": 0}, "method": {"name": "r²SCAN supercell, relaxed in a fixed cell", "program": "dft", "known_error": "In 25 pure metals the vacancy's energy was 0.3 eV from the measured one on average and up to 1.1 eV off; no alloy or metallic compound was checked, and of magnetic compounds only two oxides, whose O vacancies were 0.3 and 0.9 eV too high."}, "notes": ["It is in a supercell of 96 atoms that repeats every 10.4 Å.", "In the compound the chemical potential of Ti is at most its element's, and wherever it is lower, the vacancy costs less by as much."], "values": {"formation_energy_with_its_atom_put_in_its_element_eV": 3.42, "the_same_with_no_atom_moved_eV": 3.9, "element_as": "ω-Ti (space group P6/mmm, lower in r²SCAN than its usual form)", "change_of_net_moment_muB": 0.0}, "structure": {"cell": {"a": 3.005, "c": 13.303}, "sites": [["Ti", "4f", "1/3", "2/3", 0.5845], ["Zn", "2c", "1/3", "2/3", 0.25], ["N", "2a", 0, 0, 0]], "relaxed_in": "r²SCAN", "starting_structure": "a calculated one from the Open Quantum Materials Database"}, "ground_state": {"method": "r²SCAN", "program": "dft", "energy_above_hull_meV_per_atom": 39, "magnetic_order": "none"}, "notes_on_the_results": {"notes": ["Relaxing moves the nearest atoms: 3 N by 0.07 Å outwards on average.", "A learned potential (PET-OMat) gave DFT its first guess, and found no other low minimum by pushing the atoms around this vacancy. From the undistorted crystal, DFT reached the same energy.", "The remaining notes are on the crystal's structure and ground state.", "The crystal lies 39 meV per atom above another structure of this formula, one from the Materials Project in space group Cmcm."]}, "run_times": {"this_property": ["The learned potential PET-OMat, relaxations of a supercell with a vacancy (95 atoms, 1 defect position): 47 s on 16 vCPUs (AMD EPYC).", "r²SCAN relaxation in a fixed cell, 3 runs (18 k-points): from 2.0 min (96 atoms, 5 steps) to 3.2 min (95 atoms, 11 steps) on 16 vCPUs (AMD EPYC), summing to 8.0 min.", "r²SCAN single point, 6 runs (95 atoms): from 40 s (18 k-points) to 3.9 min (180 k-points) on 16 vCPUs (AMD EPYC), summing to 12 min.", "r²SCAN single point, 2 runs (8 atoms): 8 s (216 k-points) and 17 s (2,160 k-points) on 4 vCPUs (AMD EPYC).", "Together these used 5.7 vCPU-hours.", "Its runs, timed or not, include those on the perfect crystal, but not any shared ones behind its element's energy."]}}